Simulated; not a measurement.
{"material": "amorphous SiO₂/largely crystalline HfO₂ with an oxide layer of 50% Sc and 50% Te", "family": "dipole layers between amorphous silica and largely crystalline hafnia", "design": {"dopant": "Sc", "codopant": "Te", "share": 50}, "added_cations_1e14_per_cm2": {"Sc": 3.63, "Te": 3.63}, "method": "Learned potentials made this structure. NEP89 quenched the two films, and PET-MAD relaxed them, and then, with every mass set to 25 u, melted the middle of the stack at 5000 K, held it at 3200 K for 4.5 ps, cooled it to 1400 K in 9 ps and then to 100 K, and relaxed it. r²SCAN at 500 eV (PAW, Γ point, dipole correction) then relaxed it for up to 12 steps, towards 0.12 eV/Å. Atoms tagged 0 stayed where the potentials put them, and those tagged 2 moved as one body. The undoped stacks' and crystalline oxides' values were calculated beforehand in the DFT code, with the same PAW files. A threshold shift is the vacuum step of a blank, which is the same stack with a layer of HfO₂, less this stack's.", "check_against_measurements": "This method missed its check: for six elements, differences between mean shifts were 0.32 V off, where 0.25 was allowed and predicting no change gives 0.44. That supports a large change's direction, and not its size. The other quantities are unchecked. Measured with Sc alone, in other stacks: −0.05 V for a whole film of its oxide, with fixed charge taken out (Adachi et al., ECS Transactions 11(4), 157, 2007). No measured shift was compared for Te.", "limits": "There is no silicon channel, gate metal or fixed charge, and the layer was put at the interface by hand. The potentials have no explicit long-range electrostatics. PET-MAD's energies favour large dipoles more than r²SCAN's do, so it probably exaggerates differences between layers. The slab's free faces can set its gap. The melt's height is fixed by an assumed volume for each oxide, which the added thickness mostly repeats.", "note": "This is one small glass. Its step scatters from glass to glass by 0.6 to 1.2 V, depending on the layer, so only the mean of many is a prediction. A state's shares are as the DFT code divides it among the atoms, and another division would give other shares.", "zero_of_the_shifts": "The blank only adds HfO₂ to HfO₂, which should shift nothing, yet its vacuum step lies 0.26 ± 0.05 V from that of the stack with no layer, for an unknown cause. So the zero of these shifts is unsure by about that much, and those from the blank were mostly more negative than the measured ones.", "threshold_shift_of_all_cells_V": {"mean": -0.511, "standard_error": 0.065, "cells": 126, "mean_from_the_stack_with_no_layer": -0.248}, "r2SCAN": {"vacuum_step_hafnia_less_silica_eV": -0.593, "slab_gap_eV": 2.784, "highest_filled_state_shares": {"Si": 0.03, "O": 0.75, "Hf": 0.0, "Sc": 0.0, "Te": 0.22}, "lowest_empty_state_shares": {"Si": 0.04, "O": 0.46, "Hf": 0.0, "Sc": 0.0, "Te": 0.5}, "threshold_shift_V": -0.826, "largest_force_left_eV_per_angstrom": 0.346, "dopants": {"Sc": {"effective_coordination_number": 4.87, "oxygen_bond_angstrom": 2.082, "share_of_its_oxygens_on_Si": 0.28, "share_of_its_oxygens_on_Hf": 0.67}, "Te": {"effective_coordination_number": 3.14, "oxygen_bond_angstrom": 1.908, "share_of_its_oxygens_on_Si": 0.54, "share_of_its_oxygens_on_Hf": 0.38}}, "Si_O_Si_bridges": 39, "oxygens_on_one_Si": 18, "O_O_bonds": 0}, "structure_from_the_learned_potentials": {"cell_angstrom": [10.5, 10.5, 29.0], "elements": "Si O O Si Si Si Si O O Si Si O Si O O O O O O Si O O Si O O O O Si O Si O Si O O O O O O Si O O O Si O Si O Si Si O Si O Si Si O O Si O O O O O O O Si O Si O O O O O O O O O Hf Hf Hf O O O Hf O Hf O Hf O Hf Hf Hf O O O Hf O O Hf Hf O O Hf Hf O O O Hf O O Hf O O Hf O O O O O Hf Hf O O Hf O O Hf O O Hf Hf O O O O O O O O O O O Hf O O O Sc Te Sc O O O O O O Te O Te O Sc O Te O O O O Sc O", "tags": "0001100000110101011101100110010111110111010011111000110111100100101010101212122222122221221121121121212111221112112121221122122221112112112111221111111111111111111111", "positions_angstrom": [[0.76, 0.581, 5.71], [4.452, 4.374, 7.876], [8.65, 3.185, 6.599], [5.837, 0.726, 15.299], [10.006, 5.308, 10.064], [4.683, 7.5, 6.409], [5.706, 1.906, 5.802], [0.191, 9.733, 6.416], [2.17, 0.05, 5.057], [8.631, 1.666, 6.01], [6.014, 6.719, 10.331], [4.397, 6.682, 10.002], [9.533, 9.768, 7.559], [5.11, 4.431, 13.692], [4.379, 6.017, 5.796], [9.168, 4.786, 11.327], [1.183, 1.844, 6.635], [9.862, 8.995, 13.843], [9.889, 6.888, 9.575], [6.65, 1.496, 12.333], [5.341, 3.475, 5.538], [5.831, 10.208, 9.035], [6.246, 4.382, 12.575], [3.704, 10.429, 7.312], [3.813, 7.754, 7.765], [1.954, 8.871, 13.254], [1.094, 5.185, 10.372], [9.352, 4.511, 7.203], [2.787, 3.875, 5.899], [1.91, 4.162, 11.329], [4.206, 8.718, 5.419], [9.701, 2.866, 16.548], [10.301, 9.562, 9.007], [7.641, 1.561, 19.892], [6.025, 1.389, 13.803], [3.938, 9.199, 10.236], [7.197, 1.58, 5.259], [6.293, 8.234, 10.922], [3.566, 3.405, 8.991], [6.254, 5.581, 11.446], [8.646, 0.603, 7.252], [3.328, 3.914, 10.529], [1.56, 3.396, 6.846], [2.054, 3.38, 8.392], [3.477, 7.867, 9.346], [0.925, 2.737, 11.319], [0.316, 8.201, 9.816], [3.576, 10.12, 16.91], [1.867, 7.853, 9.484], [7.62, 7.162, 7.558], [9.89, 1.242, 5.016], [4.726, 0.668, 8.342], [5.524, 9.594, 10.514], [10.274, 10.43, 18.46], [8.622, 8.436, 7.555], [0.492, 9.323, 12.756], [6.982, 6.668, 9.011], [4.007, 1.828, 9.243], [6.286, 2.956, 11.74], [9.582, 4.357, 8.799], [0.354, 4.46, 6.567], [0.135, 8.613, 11.355], [4.675, 0.869, 5.082], [4.265, 4.461, 6.251], [0.431, 0.461, 12.447], [3.661, 10.243, 5.687], [2.002, 4.662, 12.829], [8.454, 5.859, 6.974], [7.611, 4.454, 13.52], [5.608, 1.663, 7.419], [5.981, 0.258, 11.525], [6.298, 7.531, 6.671], [10.171, 8.546, 20.224], [6.606, 1.621, 23.981], [4.675, 6.813, 18.399], [5.168, 1.62, 22.456], [0.912, 5.12, 18.757], [10.423, 5.115, 22.451], [6.28, 10.369, 22.169], [9.051, 5.114, 23.919], [3.754, 6.875, 21.976], [10.418, 1.62, 22.452], [9.588, 4.078, 15.473], [5.165, 8.621, 22.461], [3.752, 10.373, 21.973], [7.753, 10.368, 23.553], [9.012, 3.36, 21.968], [3.399, 6.961, 19.901], [7.756, 6.868, 23.554], [7.756, 3.365, 23.551], [2.352, 5.194, 20.195], [6.185, 5.321, 16.391], [3.794, 8.625, 23.933], [10.085, 7.514, 15.122], [7.277, 6.85, 18.418], [9.006, 6.87, 21.969], [3.577, 10.494, 19.852], [8.768, 10.362, 19.858], [1.354, 8.62, 23.98], [10.147, 5.052, 20.318], [2.503, 6.87, 23.558], [8.673, 3.345, 19.855], [6.289, 3.368, 22.16], [10.164, 1.767, 20.245], [2.62, 0.591, 17.846], [3.51, 3.389, 19.853], [1.039, 3.368, 22.16], [6.612, 5.116, 23.981], [0.973, 1.69, 18.527], [7.61, 8.634, 20.157], [4.882, 5.122, 20.352], [2.505, 3.368, 23.555], [2.359, 1.583, 20.134], [2.052, 6.73, 18.197], [1.032, 6.87, 22.167], [4.892, 8.645, 20.297], [1.03, 10.371, 22.167], [8.719, 6.878, 19.88], [2.501, 10.371, 23.557], [9.046, 8.62, 23.924], [3.404, 4.96, 16.205], [6.18, 8.532, 18.614], [3.796, 1.62, 23.93], [3.761, 3.366, 21.972], [6.142, 5.144, 18.704], [6.281, 6.871, 22.17], [1.359, 5.117, 23.981], [10.417, 8.62, 22.453], [5.172, 5.117, 22.457], [8.361, 1.434, 12.239], [8.282, 7.204, 15.885], [2.362, 8.802, 19.717], [9.002, 10.37, 21.967], [4.804, 3.514, 18.313], [4.917, 1.604, 20.178], [6.606, 8.619, 23.984], [9.95, 3.531, 18.123], [4.326, 0.033, 15.526], [1.354, 1.623, 23.982], [1.517, 6.773, 15.026], [0.768, 8.487, 18.347], [0.509, 1.913, 16.525], [3.8, 5.119, 23.926], [9.046, 1.615, 23.926], [6.199, 1.901, 18.357], [2.574, 6.902, 13.436], [8.742, 10.373, 16.543], [7.541, 10.07, 18.135], [2.683, 8.791, 16.842], [7.079, 10.229, 15.462], [10.329, 8.863, 16.559], [10.088, 6.763, 18.339], [5.652, 8.028, 16.499], [10.017, 1.465, 11.155], [7.311, 3.538, 18.337], [6.526, 6.882, 15.302], [2.012, 3.456, 18.43], [4.86, 3.916, 15.661], [8.475, 1.825, 16.615], [9.516, 4.353, 13.404], [7.616, 5.126, 20.207], [4.048, 7.23, 14.506], [9.746, 6.165, 13.607], [4.782, 10.097, 18.103], [3.488, 6.858, 16.556], [5.683, 2.007, 16.302]]}, "structure_after_r2SCAN": {"cell_angstrom": [10.5, 10.5, 29.0], "elements": "Si O O Si Si Si Si O O Si Si O Si O O O O O O Si O O Si O O O O Si O Si O Si O O O O O O Si O O O Si O Si O Si Si O Si O Si Si O O Si O O O O O O O Si O Si O O O O O O O O O Hf Hf Hf O O O Hf O Hf O Hf O Hf Hf Hf O O O Hf O O Hf Hf O O Hf Hf O O O Hf O O Hf O O Hf O O O O O Hf Hf O O Hf O O Hf O O Hf Hf O O O O O O O O O O O Hf O O O Sc Te Sc O O O O O O Te O Te O Sc O Te O O O O Sc O", "tags": "0001100000110101011101100110010111110111010011111000110111100100101010101212122222122221221121121121212111221112112121221122122221112112112111221111111111111111111111", "positions_angstrom": [[0.76, 0.581, 5.71], [4.452, 4.374, 7.876], [8.65, 3.185, 6.599], [6.5, 1.164, 15.113], [10.146, 5.413, 9.924], [4.683, 7.5, 6.409], [5.706, 1.906, 5.802], [0.191, 9.733, 6.416], [2.17, 0.05, 5.057], [8.631, 1.666, 6.01], [6.132, 6.923, 10.382], [4.51, 6.894, 10.08], [9.533, 9.768, 7.559], [5.486, 4.598, 13.691], [4.379, 6.017, 5.796], [9.396, 5.167, 11.306], [1.183, 1.844, 6.635], [10.494, 9.1, 13.912], [10.065, 6.938, 9.308], [7.052, 1.754, 12.085], [5.341, 3.475, 5.538], [5.957, 10.272, 8.925], [6.65, 4.636, 12.599], [3.704, 10.429, 7.312], [3.813, 7.754, 7.765], [2.335, 8.657, 12.672], [1.236, 5.214, 10.122], [9.352, 4.511, 7.203], [2.787, 3.875, 5.899], [1.933, 4.226, 11.203], [4.206, 8.718, 5.419], [10.547, 3.513, 16.307], [10.34, 9.615, 8.98], [8.472, 2.169, 19.673], [6.594, 1.709, 13.595], [4.089, 9.422, 10.149], [7.197, 1.58, 5.259], [6.437, 8.453, 10.922], [3.579, 3.407, 8.98], [6.437, 5.85, 11.509], [8.646, 0.603, 7.252], [3.396, 3.941, 10.509], [1.56, 3.396, 6.846], [2.054, 3.38, 8.392], [3.583, 8.031, 9.36], [0.956, 2.816, 11.242], [0.391, 8.251, 9.756], [4.262, 10.673, 16.674], [1.982, 8.051, 9.534], [7.62, 7.162, 7.558], [9.89, 1.242, 5.016], [4.726, 0.668, 8.342], [5.698, 9.804, 10.457], [11.061, 11.058, 18.142], [8.622, 8.436, 7.555], [0.801, 9.216, 12.576], [7.039, 6.763, 9.036], [3.996, 1.823, 9.236], [6.789, 3.283, 11.635], [9.582, 4.357, 8.799], [0.354, 4.46, 6.567], [0.07, 8.545, 11.296], [4.675, 0.869, 5.082], [4.265, 4.461, 6.251], [0.822, 0.347, 12.124], [3.661, 10.243, 5.687], [1.805, 4.779, 12.676], [8.454, 5.859, 6.974], [7.998, 4.927, 13.502], [5.608, 1.663, 7.419], [6.201, 0.566, 11.335], [6.298, 7.531, 6.671], [11.004, 9.071, 19.862], [7.467, 2.229, 23.691], [5.432, 7.41, 18.19], [6.029, 2.228, 22.166], [1.762, 5.706, 18.473], [11.284, 5.724, 22.161], [7.141, 10.977, 21.879], [9.912, 5.722, 23.63], [4.615, 7.484, 21.686], [11.279, 2.228, 22.163], [10.359, 4.875, 15.423], [6.026, 9.229, 22.171], [4.613, 10.981, 21.683], [8.614, 10.976, 23.264], [9.873, 3.968, 21.678], [4.163, 7.632, 19.666], [8.617, 7.476, 23.264], [8.618, 3.973, 23.262], [3.201, 5.805, 19.919], [6.693, 5.867, 16.149], [4.656, 9.233, 23.643], [10.598, 7.605, 15.303], [8.036, 7.443, 18.149], [9.867, 7.478, 21.679], [4.371, 11.109, 19.594], [9.58, 10.977, 19.568], [2.215, 9.228, 23.691], [10.992, 5.714, 20.018], [3.364, 7.478, 23.268], [9.483, 3.946, 19.597], [7.15, 3.976, 21.87], [10.989, 2.354, 19.983], [3.416, 1.236, 17.584], [4.34, 3.996, 19.583], [1.901, 3.976, 21.87], [7.473, 5.724, 23.691], [1.775, 2.299, 18.27], [8.456, 9.232, 19.83], [5.748, 5.644, 20.07], [3.366, 3.976, 23.265], [3.175, 2.196, 19.885], [2.805, 7.391, 18.028], [1.893, 7.478, 21.878], [5.73, 9.258, 20.03], [1.891, 10.979, 21.877], [9.545, 7.452, 19.548], [3.362, 10.979, 23.267], [9.908, 9.228, 23.634], [3.938, 5.582, 16.071], [6.961, 9.13, 18.339], [4.657, 2.228, 23.64], [4.622, 3.974, 21.682], [6.939, 5.723, 18.413], [7.142, 7.479, 21.88], [2.22, 5.725, 23.691], [11.278, 9.229, 22.163], [6.033, 5.725, 22.167], [8.718, 1.498, 11.908], [8.69, 7.659, 15.674], [3.16, 9.463, 19.458], [9.864, 10.979, 21.677], [5.563, 4.111, 17.962], [5.755, 2.209, 19.863], [7.468, 9.227, 23.694], [10.748, 4.085, 17.919], [4.973, 0.526, 15.274], [2.215, 2.231, 23.692], [2.092, 7.187, 15.034], [1.523, 9.096, 18.007], [1.427, 2.67, 16.265], [4.661, 5.727, 23.636], [9.907, 2.223, 23.636], [7.04, 2.416, 18.125], [3.104, 7.025, 13.454], [9.458, 10.915, 16.226], [8.239, 10.792, 17.899], [3.274, 9.407, 16.61], [7.753, 10.678, 15.268], [10.849, 9.341, 16.37], [10.836, 7.246, 17.827], [6.204, 8.551, 16.198], [10.345, 1.375, 10.897], [8.099, 4.092, 18.076], [7.008, 7.373, 14.987], [2.828, 4.049, 18.202], [5.346, 4.354, 15.724], [9.38, 2.403, 16.196], [9.955, 4.803, 13.263], [8.455, 5.729, 19.905], [4.559, 7.818, 14.295], [10.233, 6.612, 13.47], [5.485, 10.581, 17.822], [4.195, 7.47, 16.392], [6.42, 2.436, 16.123]]}, "run_times": ["melt and quench of 2 cells with the learned potential PET-MAD, 64 runs (166 atoms): 2,055 to 4,814 s each on 4 vCPUs (AMD EPYC, Intel Xeon).", "r²SCAN relaxation, 128 runs (166 atoms): 116 to 928 s each on 16 vCPUs (AMD EPYC, Intel Xeon).", "HSE06 single point, 4 runs (166 atoms): 445 to 542 s each on 16 vCPUs (AMD EPYC)."]}